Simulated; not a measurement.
{"formula": "La2Cu4AgAl3", "space_group": "P-4m2", "property": "electric field gradients and quadrupole couplings", "method": {"name": "r²SCAN", "program": "dft", "known_error": "In our tests on 74 crystals, 83 quadrupole couplings of various elements lay typically 10% from the measured ones, and within 25% four times in five, though small ones can be far off."}, "notes": ["The gradients are for atoms at rest. Vzz is the tensor's principal value of largest size. A coupling is the size of eQVzz/h, for the isotope's tabulated quadrupole moment Q (Stone, IAEA, INDC(NDS)-0833, 2021). A site's number counts its element's sites in the structure's order.", "At La, Ag, Al1 and Al2, a coarser mesh of k-points may change the gradient by up to a quarter, or by 0.04 × 10²¹ V/m² where it is small."], "caution": "Some of these results are doubtful; see the notes after them.", "values": {"sites": {"La": {"Vzz_1e21_V_per_m2": -6.36, "asymmetry": 0.55, "isotope": "139La", "quadrupole_coupling_size_MHz": 31.7, "highest_NQR_line_MHz": 6.57}, "Cu1": {"Vzz_1e21_V_per_m2": 0.33, "asymmetry": 0.0, "Vzz_axis": "along c", "isotope": "63Cu", "quadrupole_coupling_size_MHz": 1.77, "highest_NQR_line_MHz": 0.883}, "Cu2": {"Vzz_1e21_V_per_m2": -0.25, "asymmetry": 0.0, "Vzz_axis": "along c", "isotope": "63Cu", "quadrupole_coupling_size_MHz": 1.32, "highest_NQR_line_MHz": 0.662}, "Cu3": {"Vzz_1e21_V_per_m2": 1.91, "asymmetry": 0.73, "Vzz_axis": "at right angles to c", "isotope": "63Cu", "quadrupole_coupling_size_MHz": 10.2, "highest_NQR_line_MHz": 5.53}, "Ag": {"Vzz_1e21_V_per_m2": 11.5, "asymmetry": 0.0}, "Al1": {"Vzz_1e21_V_per_m2": -0.73, "asymmetry": 0.0, "isotope": "27Al", "quadrupole_coupling_size_MHz": 2.58, "highest_NQR_line_MHz": 0.773}, "Al2": {"Vzz_1e21_V_per_m2": -0.11, "asymmetry": 0.45, "isotope": "27Al", "quadrupole_coupling_size_MHz": 0.374, "highest_NQR_line_MHz": 0.108}}}, "structure": {"cell": {"a": 4.375, "c": 9.928}, "sites": [["La", "2g", 0, 0.5, 0.2449], ["Cu", "1a", 0, 0, 0], ["Cu", "1b", 0.5, 0.5, 0], ["Cu", "2g", 0, 0.5, 0.6351], ["Ag", "1c", 0.5, 0.5, 0.5], ["Al", "1d", 0, 0, 0.5], ["Al", "2g", 0, 0.5, 0.882]], "relaxed_in": "r²SCAN", "starting_structure": "a calculated one from the Alexandria database"}, "ground_state": {"method": "r²SCAN", "program": "dft", "energy_above_hull_meV_per_atom": 84, "magnetic_order": "none"}, "notes_on_the_results": {"notes": ["At Cu1, a coarser mesh of k-points changes the gradient by 7%.", "At Cu2, a coarser mesh of k-points changes the gradient by 21%.", "By Löwdin's projections, Cu1's d orbitals hold 9.71 electrons, and dxy + dx²−y² − (dxz + dyz)/2 − dz² is 0.00, with z along the axis of Vzz; Cu2's d orbitals hold 9.70 electrons, and dxy + dx²−y² − (dxz + dyz)/2 − dz² is +0.01, with z along the axis of Vzz; Cu3's d orbitals hold 9.73 electrons, and dxy + dx²−y² − (dxz + dyz)/2 − dz² is −0.03, with z along the axis of Vzz. These counts move charge from anions to cations, so they compare only between sites with like neighbours, and to about 0.03 electron. A positive imbalance makes Vzz more positive, but uneven p orbitals, which aren't counted, often outweigh it."]}, "run_times": {"this_property": ["r²SCAN single point with electric field gradients (10 atoms, 2,028 k-points): 32 s on 16 vCPUs (AMD EPYC).", "r²SCAN single point with electric field gradients (10 atoms, 968 k-points): 63 s on 4 vCPUs (AMD EPYC).", "r²SCAN single point (10 atoms, 486 k-points): 51 s on 4 vCPUs (AMD EPYC).", "Together these used 16 vCPU-minutes."]}}